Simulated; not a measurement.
{"formula": "Ta3Rh5", "space_group": "Cmmm", "property": "optical response and colour of a metal", "method": {"name": "r²SCAN", "program": "dft", "known_error": "In our tests on 21 metals, its reflectance near 633 nm missed the measured one by 4 percentage points in the median, but by 19 to 28 in copper, TiN and AuAl₂, and in an earlier test by 38 in VN."}, "notes": ["The spectrum is that of independent particles, without local fields or spin–orbit coupling. The free electrons' damping isn't calculated, but taken as 0.1 eV. The transitions between bands are smeared by 0.1 eV, and their lifetimes, which would smooth peaks and dips, are left out.", "A reflectance is a flat surface's at normal incidence, and the colour is that of its mirror reflection in daylight. They and ε are means over polarisations. The film is free-standing and has that mean ε, and the sunlight is AM1.5G. The sphere is far smaller than the wavelength, and a value for a range is a mean over photon energy.", "The lowest plasmon is taken as the first energy at which ε₁ rises through zero with an ε₂ under 2, or under 5 if that zero is sharp."], "caution": "The crystal's structure or ground state is in some doubt; see the notes after the results.", "values": {"unscreened_plasma_energy_of_free_electrons_eV": 4.18, "least_unscreened_plasma_energy_over_polarisations_eV": 3.54, "polarisation_of_plasmon_and_onset": "along c", "lowest_plasmon_eV": null, "interband_onset_eV": null, "reflectance_percent": {"450 nm": 55, "550 nm": 54, "633 nm": 55, "650 nm": 55}, "permittivity_at_633_nm": {"ε1": 8.8, "ε2": 28}, "interband_ε2": {"0.5 eV": 54, "0.75 eV": 44, "1 eV": 41, "1.25 eV": 36, "1.5 eV": 29, "2 eV": 28, "3 eV": 24, "5 eV": 14}, "colour_CIELAB": {"L*": 79, "a*": 1, "b*": 0, "C*": 1}, "sunlight_absorbed_by_an_opaque_piece_percent": 41, "daylight_through_a_10_nm_film_percent": 16, "width_of_hyperbolic_range_eV": 0.0, "absorption_of_a_small_sphere_in_water_um2_per_um3": {"400 to 700 nm": 8.9, "700 to 1350 nm": 4.0}, "mean_interband_ε2_from_800_to_2500_nm": 40}, "structure": {"cell": {"a": 7.558, "b": 8.124, "c": 3.96}, "sites": [["Ta", "2a", 0, 0, 0], ["Ta", "4j", 0, 0.2833, 0.5], ["Rh", "2b", 0.5, 0, 0], ["Rh", "4e", 0.25, 0.25, 0], ["Rh", "4h", 0.2305, 0, 0.5]], "relaxed_in": "r²SCAN", "starting_structure": "a calculated one from the Alexandria database"}, "ground_state": {"method": "r²SCAN", "program": "dft", "energy_above_hull_meV_per_atom": 39, "magnetic_order": "none"}, "notes_on_the_results": {"notes": ["The free electrons' plasma energy is 4.18 eV (3.5 along a, 4.4 along b and 4.5 along c). The plasmon is given for light polarised along c, where the crystal conducts best. That polarisation's ε₁ first rises through zero at 0.94 eV, but with an ε₂ of 36 that is too damped to count as a plasmon. That polarisation has no plasmon up to 24 eV.", "For light polarised along c, the ε₂ of the transitions between bands is already over 1 at 0.3 eV, the lowest energy that is looked at, so no onset is given.", "The absorption of a small sphere of it in water has no strong, clear peak between 0.5 and 5 eV, but rises to 37 μm² per μm³ by 5 eV. The sphere's plasmon needs ε₁ near −3.5 and a small ε₂.", "From 2.76 eV to 3.69 eV, ε₁ is negative for one polarisation and positive for another, and that is the widest of several such stretches. But to count as hyperbolic it has to be larger in size than ε₂ in both, and no such range is 0.05 eV wide. Within that stretch it comes nearest at 3.04 eV, where ε is 5.9 + 24i along a, 4.6 + 25i along b and −2.4 + 24i along c.", "The remaining notes are on the crystal's structure and ground state.", "Learned potentials relaxed some other structures of this formula and put them higher, and DFT didn't calculate them, so one may still be lower."]}, "run_times": {"this_property": ["r²SCAN single point with independent-particle optics (8 atoms, 512 k-points, 78 empty bands): 9.2 min on 4 vCPUs (AMD EPYC)."]}}